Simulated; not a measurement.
{"material": "amorphous BaO on InAs", "family": "amorphous insulators on silicon, germanium and other cubic channels", "design": {"channel": "InAs", "host": "Ba", "guest": null, "share": 0.2, "nitrogen": 0}, "what": "one periodic stack of amorphous BaO and InAs(001), with two interfaces", "formula": "Ba66In48As40O78", "method": "A stack is periodic, with two abrupt interfaces on InAs(001), and has no native oxide, interlayer, hydrogen or fixed charge. Both of the channel's faces end in In. The insulator has just enough extra anions to take the electrons of the faces' cut bonds. The insulator was melted and quenched between the faces by the learned potential PET-MAD, with every mass set to 25 u, under restraints that keep the channel whole, its back bonds free of anions, the anions apart and the film unpolarised. Then r²SCAN relaxed it for up to about eight steps at one k-point, with the channel's inner planes held, and lined up the two sides by the potentials at their atoms. The insulator's edges are medians over 6 cells of the glass alone, which PET-MAD quenched and r²SCAN relaxed. They are from PBE0 with 1/ε∞ of exact exchange, in one snapshot of PET-MAD's zero-point and 300 K vibrations. The channel's edges are HSE06's at r²SCAN's lattice, with the valence edge raised as spin–orbit coupling raises r²SCAN's. The code is our DFT code, but for the channel's lattice and spin–orbit shift and the glass's ε∞, which are VASP's.", "check_against_measurements": {"summary": "This method failed its check, against internal photoemission from one group on 12 channels and photoemission from seven groups on silicon. Between channels, a change in the insulator's conduction edge over the channel's valence edge was 0.68 eV off (root mean square), where 0.5 was allowed and predicting no change gives 0.70. A change of insulator was 0.69 eV off for electrons, against 0.64, and 0.87 for holes, against 0.92. Without silica, both were about twice as far off as predicting no change. Against internal photoemission, the conduction edges of insulators other than silica lay 0.5 eV too low on silicon, on average, and 0.5 eV too high on germanium. Barriers for holes were 0.7 eV too high on average, and Al₂O₃'s and HfO₂'s on silicon 0.9 to 2.3 eV too high. Nine of the alloy channels weren't compared, SiGe among them. The channel's gap, which the barrier for electrons subtracts, is unchecked, as are the density, the permittivity and the bonds.", "properties": {}}, "caveats": ["The potential feels no long-range field, and it sets where the ions near the interface end up, and so the interface's dipole. Melting eight pairs again in r²SCAN moved their mean barriers by up to 0.7 eV, and the standard errors leave that out.", "A stack has a gap if r²SCAN gives it over 0.3 eV at its one k-point. The others are averaged in, and the mean is unsound if they are the majority.", "By our own rule, a cell is partly crystallised if its cations' strongest Bragg peak is over half a perfect crystal's. Glassy ones have 0.15 to 0.4 of it, and some lie between.", "The hybrid's gaps of these glasses can miss those of real films by about 2 eV either way. Silica's is 9.9 eV against a measured 8.9 (Afanas'ev and Stesmans, 2000)."], "this_stack": {"electron_barrier_ev": 2.397, "hole_barrier_ev": 1.064, "r2scan_gap_at_one_k_point_ev": 1.013}, "mean_of_all_stacks": {"electron_barrier_ev": 2.493, "hole_barrier_ev": 0.967, "percent_with_a_gap": 100.0}, "partly_crystallised": false, "strongest_bragg_peak_of_the_cations": 0.498, "mean_atom_of_the_channel_faces": {"bonds_to_insulator_anions": 2.0, "bonds_to_insulator_cations": 0.0, "bonds_along_the_face": 0.0, "share_with_under_four_bonds": 0.0}, "largest_force_left_ev_angstrom": 0.287, "quench_ps": 13.8, "structure_from_learned_potential": {"lattice_angstrom": [[12.219, 0.0, 0.0], [0.0, 12.219, 0.0], [0.0, 0.0, 42.586]], "sites_fractional": [["In", 0.9858, 0.9793, 0.3563], ["In", 0.2621, 0.2711, 0.3603], ["In", 0.0141, 0.5189, 0.3585], ["In", 0.2355, 0.7309, 0.3582], ["In", 0.5227, 0.0165, 0.36], ["In", 0.7444, 0.2296, 0.3584], ["In", 0.4742, 0.4824, 0.3605], ["In", 0.7547, 0.7656, 0.3572], ["As", 0.1245, 0.3779, 0.324], ["As", 0.3749, 0.1265, 0.3256], ["As", 0.1307, 0.8745, 0.3226], ["As", 0.3742, 0.6208, 0.3233], ["As", 0.624, 0.3731, 0.3256], ["As", 0.8803, 0.1245, 0.3223], ["As", 0.6185, 0.8754, 0.3225], ["As", 0.8696, 0.6238, 0.3234], ["In", 0.0027, 0.2531, 0.2866], ["In", 0.2538, 0.0039, 0.287], ["In", 0.9986, 0.7484, 0.2871], ["In", 0.2488, 0.4988, 0.2863], ["In", 0.5003, 0.2496, 0.2876], ["In", 0.7497, 0.9997, 0.2866], ["In", 0.4974, 0.7475, 0.2865], ["In", 0.7466, 0.4967, 0.2874], ["As", 0.125, 0.125, 0.2511], ["As", 0.375, 0.375, 0.2511], ["As", 0.125, 0.625, 0.2511], ["As", 0.375, 0.875, 0.2511], ["As", 0.625, 0.125, 0.2511], ["As", 0.875, 0.375, 0.2511], ["As", 0.625, 0.625, 0.2511], ["As", 0.875, 0.875, 0.2511], ["In", 0.0, 0.0, 0.2152], ["In", 0.25, 0.25, 0.2152], ["In", 0.0, 0.5, 0.2152], ["In", 0.25, 0.75, 0.2152], ["In", 0.5, 0.0, 0.2152], ["In", 0.75, 0.25, 0.2152], ["In", 0.5, 0.5, 0.2152], ["In", 0.75, 0.75, 0.2152], ["As", 0.125, 0.375, 0.1793], ["As", 0.375, 0.125, 0.1793], ["As", 0.125, 0.875, 0.1793], ["As", 0.375, 0.625, 0.1793], ["As", 0.625, 0.375, 0.1793], ["As", 0.875, 0.125, 0.1793], ["As", 0.625, 0.875, 0.1793], ["As", 0.875, 0.625, 0.1793], ["In", 0.0, 0.25, 0.1435], ["In", 0.25, 0.0, 0.1435], ["In", 0.0, 0.75, 0.1435], ["In", 0.25, 0.5, 0.1435], ["In", 0.5, 0.25, 0.1435], ["In", 0.75, 0.0, 0.1435], ["In", 0.5, 0.75, 0.1435], ["In", 0.75, 0.5, 0.1435], ["As", 0.125, 0.125, 0.1076], ["As", 0.375, 0.375, 0.1076], ["As", 0.125, 0.625, 0.1076], ["As", 0.375, 0.875, 0.1076], ["As", 0.625, 0.125, 0.1076], ["As", 0.875, 0.375, 0.1076], ["As", 0.625, 0.625, 0.1076], ["As", 0.875, 0.875, 0.1076], ["In", 0.0059, 0.9953, 0.0716], ["In", 0.2495, 0.2497, 0.0711], ["In", 0.003, 0.4982, 0.0715], ["In", 0.2526, 0.7462, 0.0716], ["In", 0.4985, 0.0047, 0.0716], ["In", 0.751, 0.248, 0.0715], ["In", 0.5044, 0.4956, 0.0711], ["In", 0.7443, 0.754, 0.0727], ["As", 0.1345, 0.3818, 0.034], ["As", 0.3709, 0.122, 0.033], ["As", 0.1277, 0.8662, 0.0339], ["As", 0.3792, 0.6216, 0.0349], ["As", 0.6282, 0.3701, 0.0331], ["As", 0.8809, 0.1223, 0.0364], ["As", 0.6306, 0.8862, 0.0356], ["As", 0.8638, 0.6209, 0.0377], ["In", 0.9942, 0.2602, 0.003], ["In", 0.2678, 0.9733, 0.9976], ["In", 0.9792, 0.7501, 0.0031], ["In", 0.2748, 0.4913, 0.9958], ["In", 0.4867, 0.2612, 0.9981], ["In", 0.7824, 0.9822, 0.9994], ["In", 0.4934, 0.7643, 0.0036], ["In", 0.7691, 0.4849, 0.9984], ["O", 0.5205, 0.1889, 0.955], ["Ba", 0.9775, 0.9092, 0.8531], ["O", 0.4261, 0.7319, 0.6073], ["O", 0.0477, 0.2244, 0.9586], ["O", 0.3776, 0.365, 0.3825], ["Ba", 0.5709, 0.6435, 0.7592], ["Ba", 0.2557, 0.2393, 0.9508], ["Ba", 0.0554, 0.5253, 0.6908], ["O", 0.1646, 0.8663, 0.5981], ["O", 0.5485, 0.0184, 0.6354], ["O", 0.9526, 0.3954, 0.8872], ["Ba", 0.2506, 0.995, 0.3963], ["Ba", 0.2577, 0.761, 0.7141], ["O", 0.7695, 0.4896, 0.4623], ["O", 0.2809, 0.2681, 0.5207], ["Ba", 0.2998, 0.4793, 0.6388], ["O", 0.2186, 0.0251, 0.954], ["Ba", 0.1059, 0.7621, 0.5169], ["Ba", 0.2394, 0.6807, 0.5865], ["Ba", 0.9413, 0.7452, 0.4176], ["O", 0.7425, 0.0377, 0.9555], ["O", 0.1018, 0.8635, 0.9048], ["O", 0.7828, 0.2754, 0.4039], ["O", 0.4936, 0.2936, 0.5796], ["O", 0.0725, 0.6828, 0.4638], ["Ba", 0.0121, 0.7838, 0.6376], ["Ba", 0.0136, 0.4535, 0.942], ["Ba", 0.5026, 0.737, 0.4107], ["Ba", 0.5434, 0.4967, 0.5824], ["Ba", 0.2601, 0.9943, 0.8936], ["O", 0.2363, 0.4017, 0.6899], ["O", 0.5433, 0.5207, 0.4022], ["Ba", 0.7894, 0.7292, 0.9426], ["Ba", 0.1836, 0.5698, 0.4279], ["O", 0.6929, 0.2775, 0.8934], ["O", 0.0472, 0.1614, 0.7248], ["Ba", 0.7938, 0.6875, 0.576], ["O", 0.579, 0.8168, 0.8055], ["Ba", 0.5889, 0.2212, 0.631], ["Ba", 0.7416, 0.477, 0.6559], ["Ba", 0.493, 0.1791, 0.5268], ["Ba", 0.8344, 0.2413, 0.7155], ["O", 0.4559, 0.7847, 0.7309], ["O", 0.7758, 0.0182, 0.7064], ["O", 0.1874, 0.9021, 0.7481], ["O", 0.6693, 0.6645, 0.8964], ["O", 0.9206, 0.1407, 0.4642], ["O", 0.648, 0.2681, 0.6895], ["Ba", 0.1795, 0.7396, 0.9447], ["O", 0.8615, 0.8829, 0.3737], ["Ba", 0.3836, 0.9337, 0.6038], ["O", 0.1998, 0.2056, 0.4002], ["Ba", 0.8024, 0.0207, 0.4185], ["Ba", 0.6649, 0.0026, 0.5747], ["Ba", 0.2532, 0.4354, 0.7544], ["O", 0.8486, 0.8691, 0.4597], ["O", 0.2366, 0.4443, 0.5808], ["Ba", 0.5353, 0.9679, 0.9501], ["O", 0.7035, 0.1457, 0.5299], ["O", 0.9742, 0.9931, 0.6514], ["Ba", 0.956, 0.505, 0.4873], ["O", 0.0493, 0.2354, 0.5863], ["Ba", 0.2907, 0.248, 0.4565], ["Ba", 0.5433, 0.5764, 0.9348], ["Ba", 0.5491, 0.2849, 0.4133], ["O", 0.104, 0.6469, 0.3762], ["O", 0.5302, 0.7909, 0.4681], ["Ba", 0.0081, 0.022, 0.939], ["Ba", 0.7896, 0.7372, 0.7045], ["Ba", 0.0252, 0.758, 0.7664], ["O", 0.2468, 0.2312, 0.8041], ["Ba", 0.7076, 0.695, 0.4771], ["Ba", 0.1251, 0.0756, 0.7763], ["O", 0.8777, 0.3656, 0.9846], ["O", 0.1139, 0.5876, 0.6355], ["Ba", 0.4696, 0.779, 0.5268], ["Ba", 0.8374, 0.1691, 0.8622], ["Ba", 0.9558, 0.1997, 0.6385], ["Ba", 0.2212, 0.1988, 0.6955], ["O", 0.2125, 0.5286, 0.9529], ["O", 0.5117, 0.4934, 0.6425], ["Ba", 0.7603, 0.2757, 0.4782], ["O", 0.3897, 0.3818, 0.9794], ["O", 0.4777, 0.983, 0.8944], ["Ba", 0.5624, 0.0779, 0.7099], ["Ba", 0.0678, 0.9761, 0.4609], ["Ba", 0.0208, 0.9989, 0.5806], ["Ba", 0.23, 0.4797, 0.5191], ["O", 0.6516, 0.6867, 0.5364], ["O", 0.5133, 0.2017, 0.464], ["O", 0.0206, 0.0142, 0.4024], ["O", 0.2923, 0.7638, 0.4019], ["Ba", 0.2751, 0.2478, 0.5761], ["Ba", 0.0578, 0.214, 0.512], ["Ba", 0.7592, 0.9624, 0.648], ["Ba", 0.1443, 0.2674, 0.8583], ["O", 0.9778, 0.946, 0.795], ["Ba", 0.4989, 0.1874, 0.8917], ["O", 0.7747, 0.147, 0.6135], ["Ba", 0.5483, 0.7013, 0.6551], ["O", 0.2906, 0.2056, 0.8947], ["O", 0.636, 0.12, 0.3794], ["Ba", 0.0052, 0.2687, 0.4173], ["O", 0.2636, 0.0411, 0.4544], ["O", 0.0016, 0.7488, 0.6958], ["O", 0.8224, 0.7668, 0.7592], ["O", 0.1272, 0.3849, 0.4674], ["O", 0.4696, 0.9814, 0.551], ["O", 0.8992, 0.8787, 0.9807], ["O", 0.5878, 0.7425, 0.9641], ["O", 0.0342, 0.9944, 0.5204], ["Ba", 0.732, 0.2438, 0.9509], ["Ba", 0.7711, 0.4676, 0.8851], ["Ba", 0.5022, 0.4065, 0.7031], ["O", 0.9097, 0.3701, 0.6753], ["O", 0.0314, 0.0986, 0.8721], ["O", 0.8413, 0.8941, 0.5707], ["Ba", 0.7569, 0.497, 0.4044], ["O", 0.9943, 0.6666, 0.9612], ["O", 0.7429, 0.4692, 0.5954], ["O", 0.1624, 0.6057, 0.7427], ["Ba", 0.7945, 0.2889, 0.5661], ["O", 0.9027, 0.3375, 0.5191], ["Ba", 0.4409, 0.2413, 0.78], ["O", 0.2903, 0.6742, 0.5282], ["Ba", 0.7498, 0.9348, 0.7844], ["O", 0.7826, 0.9743, 0.8552], ["Ba", 0.4612, 0.9892, 0.4602], ["Ba", 0.4318, 0.9108, 0.7775], ["O", 0.5594, 0.0657, 0.768], ["O", 0.7329, 0.5148, 0.9515], ["Ba", 0.6181, 0.8471, 0.863], ["O", 0.3733, 0.8549, 0.9801], ["O", 0.3911, 0.2132, 0.7243], ["O", 0.9784, 0.4802, 0.4042], ["Ba", 0.9805, 0.9678, 0.7104], ["Ba", 0.0291, 0.4613, 0.5883], ["O", 0.7291, 0.7099, 0.402], ["O", 0.4638, 0.9611, 0.4018], ["O", 0.6516, 0.581, 0.7042], ["O", 0.0326, 0.5938, 0.5438], ["O", 0.7493, 0.7367, 0.6397], ["Ba", 0.8335, 0.9799, 0.5096], ["O", 0.4517, 0.4601, 0.7594]]}, "structure_after_r2scan": {"lattice_angstrom": [[12.219, 0.0, 0.0], [0.0, 12.219, 0.0], [0.0, 0.0, 42.586]], "sites_fractional": [["In", 0.9828, 0.9815, 0.3577], ["In", 0.2637, 0.2683, 0.3617], ["In", 0.0132, 0.5225, 0.3583], ["In", 0.2339, 0.7315, 0.3585], ["In", 0.5198, 0.0193, 0.3604], ["In", 0.7414, 0.2311, 0.3592], ["In", 0.4791, 0.4842, 0.3596], ["In", 0.7545, 0.7671, 0.3588], ["As", 0.1252, 0.3774, 0.3247], ["As", 0.3735, 0.1265, 0.325], ["As", 0.1281, 0.8765, 0.323], ["As", 0.3732, 0.6218, 0.3231], ["As", 0.6255, 0.3732, 0.3246], ["As", 0.8787, 0.1261, 0.3227], ["As", 0.6177, 0.8758, 0.3231], ["As", 0.8677, 0.6262, 0.3233], ["In", 0.0027, 0.2534, 0.2874], ["In", 0.2526, 0.003, 0.2875], ["In", 0.9988, 0.749, 0.2878], ["In", 0.2484, 0.4978, 0.287], ["In", 0.4998, 0.2494, 0.2881], ["In", 0.7493, 0.9991, 0.2876], ["In", 0.4975, 0.7481, 0.2871], ["In", 0.7474, 0.4975, 0.2875], ["As", 0.125, 0.125, 0.2511], ["As", 0.375, 0.375, 0.2511], ["As", 0.125, 0.625, 0.2511], ["As", 0.375, 0.875, 0.2511], ["As", 0.625, 0.125, 0.2511], ["As", 0.875, 0.375, 0.2511], ["As", 0.625, 0.625, 0.2511], ["As", 0.875, 0.875, 0.2511], ["In", 0.0, 0.0, 0.2152], ["In", 0.25, 0.25, 0.2152], ["In", 0.0, 0.5, 0.2152], ["In", 0.25, 0.75, 0.2152], ["In", 0.5, 0.0, 0.2152], ["In", 0.75, 0.25, 0.2152], ["In", 0.5, 0.5, 0.2152], ["In", 0.75, 0.75, 0.2152], ["As", 0.125, 0.375, 0.1793], ["As", 0.375, 0.125, 0.1793], ["As", 0.125, 0.875, 0.1793], ["As", 0.375, 0.625, 0.1793], ["As", 0.625, 0.375, 0.1793], ["As", 0.875, 0.125, 0.1793], ["As", 0.625, 0.875, 0.1793], ["As", 0.875, 0.625, 0.1793], ["In", 0.0, 0.25, 0.1435], ["In", 0.25, 0.0, 0.1435], ["In", 0.0, 0.75, 0.1435], ["In", 0.25, 0.5, 0.1435], ["In", 0.5, 0.25, 0.1435], ["In", 0.75, 0.0, 0.1435], ["In", 0.5, 0.75, 0.1435], ["In", 0.75, 0.5, 0.1435], ["As", 0.125, 0.125, 0.1076], ["As", 0.375, 0.375, 0.1076], ["As", 0.125, 0.625, 0.1076], ["As", 0.375, 0.875, 0.1076], ["As", 0.625, 0.125, 0.1076], ["As", 0.875, 0.375, 0.1076], ["As", 0.625, 0.625, 0.1076], ["As", 0.875, 0.875, 0.1076], ["In", 0.0054, 0.9954, 0.0715], ["In", 0.2489, 0.2505, 0.0705], ["In", 0.0025, 0.4989, 0.0711], ["In", 0.2505, 0.7482, 0.0713], ["In", 0.4978, 0.0053, 0.0711], ["In", 0.7503, 0.2484, 0.0714], ["In", 0.5034, 0.4965, 0.0712], ["In", 0.7438, 0.7546, 0.0722], ["As", 0.1345, 0.3839, 0.0334], ["As", 0.3713, 0.1245, 0.0325], ["As", 0.1245, 0.8666, 0.0335], ["As", 0.3792, 0.6237, 0.0355], ["As", 0.6266, 0.371, 0.0337], ["As", 0.8801, 0.1228, 0.0368], ["As", 0.6291, 0.8862, 0.0353], ["As", 0.8631, 0.6206, 0.0377], ["In", 0.9905, 0.2624, 0.0028], ["In", 0.2656, 0.9749, 0.9976], ["In", 0.9739, 0.7519, 0.0021], ["In", 0.2771, 0.4954, 0.9955], ["In", 0.4873, 0.2656, 0.9971], ["In", 0.7798, 0.9847, 0.9992], ["In", 0.4908, 0.7654, 0.0027], ["In", 0.7663, 0.4847, 0.9985], ["O", 0.5224, 0.1953, 0.9541], ["Ba", 0.9627, 0.9022, 0.8556], ["O", 0.4084, 0.6969, 0.6213], ["O", 0.0425, 0.2259, 0.9585], ["O", 0.3837, 0.3647, 0.3801], ["Ba", 0.5599, 0.6412, 0.7641], ["Ba", 0.2487, 0.2386, 0.9531], ["Ba", 0.0463, 0.5223, 0.6946], ["O", 0.1691, 0.8685, 0.6069], ["O", 0.5368, 0.0183, 0.6416], ["O", 0.9624, 0.4204, 0.888], ["Ba", 0.2439, 0.9888, 0.4005], ["Ba", 0.2309, 0.7529, 0.7209], ["O", 0.7743, 0.4915, 0.4651], ["O", 0.266, 0.2641, 0.5277], ["Ba", 0.2961, 0.5149, 0.647], ["O", 0.2152, 0.0259, 0.9541], ["Ba", 0.1212, 0.7645, 0.5152], ["Ba", 0.231, 0.6818, 0.5871], ["Ba", 0.9478, 0.7622, 0.419], ["O", 0.739, 0.0425, 0.9559], ["O", 0.1006, 0.8675, 0.9035], ["O", 0.7865, 0.275, 0.4039], ["O", 0.5179, 0.2917, 0.5774], ["O", 0.0664, 0.6856, 0.4644], ["Ba", 0.0137, 0.79, 0.6425], ["Ba", 0.016, 0.4642, 0.9431], ["Ba", 0.5019, 0.7367, 0.4109], ["Ba", 0.5098, 0.5012, 0.5914], ["Ba", 0.2564, 0.0005, 0.8935], ["O", 0.2292, 0.4198, 0.6982], ["O", 0.5482, 0.5214, 0.4013], ["Ba", 0.7797, 0.7268, 0.9413], ["Ba", 0.1777, 0.5685, 0.429], ["O", 0.6875, 0.2769, 0.8906], ["O", 0.0415, 0.1684, 0.7298], ["Ba", 0.7606, 0.709, 0.5879], ["O", 0.5533, 0.8056, 0.8057], ["Ba", 0.5625, 0.228, 0.6369], ["Ba", 0.7161, 0.4621, 0.6607], ["Ba", 0.4838, 0.1721, 0.5289], ["Ba", 0.8269, 0.2443, 0.7208], ["O", 0.4468, 0.7761, 0.7292], ["O", 0.7735, 0.037, 0.7122], ["O", 0.1837, 0.8982, 0.7575], ["O", 0.6595, 0.6516, 0.8957], ["O", 0.9306, 0.163, 0.4651], ["O", 0.6383, 0.271, 0.695], ["Ba", 0.1784, 0.7483, 0.9447], ["O", 0.8519, 0.8931, 0.374], ["Ba", 0.3862, 0.9136, 0.611], ["O", 0.2045, 0.2054, 0.4021], ["Ba", 0.8007, 0.0313, 0.4207], ["Ba", 0.658, 0.0277, 0.5811], ["Ba", 0.2324, 0.4378, 0.7647], ["O", 0.8512, 0.8831, 0.4615], ["O", 0.2563, 0.4533, 0.589], ["Ba", 0.5339, 0.974, 0.9499], ["O", 0.6982, 0.1353, 0.5294], ["O", 0.9676, 0.0123, 0.6546], ["Ba", 0.9631, 0.5057, 0.4917], ["O", 0.0658, 0.2364, 0.5899], ["Ba", 0.2766, 0.241, 0.4633], ["Ba", 0.5337, 0.5676, 0.936], ["Ba", 0.5444, 0.2928, 0.4155], ["O", 0.0968, 0.6551, 0.3752], ["O", 0.5355, 0.7978, 0.467], ["Ba", 0.9995, 0.0273, 0.9373], ["Ba", 0.8016, 0.7068, 0.7077], ["Ba", 0.0087, 0.7642, 0.7719], ["O", 0.2144, 0.2495, 0.8073], ["Ba", 0.7156, 0.704, 0.476], ["Ba", 0.1103, 0.0826, 0.7811], ["O", 0.8747, 0.3671, 0.9843], ["O", 0.0892, 0.5901, 0.6368], ["Ba", 0.4795, 0.7962, 0.5257], ["Ba", 0.8045, 0.1426, 0.8572], ["Ba", 0.9407, 0.214, 0.6399], ["Ba", 0.2076, 0.2166, 0.6993], ["O", 0.2171, 0.5401, 0.9532], ["O", 0.4946, 0.4419, 0.6472], ["Ba", 0.7684, 0.2743, 0.4842], ["O", 0.3922, 0.3876, 0.9781], ["O", 0.4685, 0.9935, 0.8951], ["Ba", 0.5573, 0.0856, 0.7144], ["Ba", 0.0498, 0.9944, 0.467], ["Ba", 0.0238, 0.0007, 0.5877], ["Ba", 0.247, 0.4822, 0.5226], ["O", 0.6797, 0.7452, 0.5346], ["O", 0.491, 0.2092, 0.4654], ["O", 0.0191, 0.0077, 0.4042], ["O", 0.2921, 0.7625, 0.4019], ["Ba", 0.2806, 0.2549, 0.5843], ["Ba", 0.0464, 0.212, 0.5255], ["Ba", 0.7531, 0.973, 0.6532], ["Ba", 0.1136, 0.2744, 0.8629], ["O", 0.9532, 0.9577, 0.7989], ["Ba", 0.4871, 0.1995, 0.8926], ["O", 0.7545, 0.1833, 0.6165], ["Ba", 0.5345, 0.7196, 0.6714], ["O", 0.2742, 0.2096, 0.8966], ["O", 0.6296, 0.1258, 0.3802], ["Ba", 0.0078, 0.2736, 0.4183], ["O", 0.2613, 0.0312, 0.4577], ["O", 0.0127, 0.7608, 0.7014], ["O", 0.8012, 0.7596, 0.7619], ["O", 0.1427, 0.4095, 0.4697], ["O", 0.4671, 0.9788, 0.5585], ["O", 0.8902, 0.8771, 0.9801], ["O", 0.5799, 0.7408, 0.9626], ["O", 0.0181, 0.9841, 0.5264], ["Ba", 0.7359, 0.2468, 0.9483], ["Ba", 0.7711, 0.4687, 0.8835], ["Ba", 0.4822, 0.4019, 0.7104], ["O", 0.9022, 0.3754, 0.6802], ["O", 0.9911, 0.0982, 0.8767], ["O", 0.8349, 0.9079, 0.5853], ["Ba", 0.7636, 0.4973, 0.4078], ["O", 0.9917, 0.6715, 0.9602], ["O", 0.7172, 0.498, 0.6004], ["O", 0.134, 0.6062, 0.7522], ["Ba", 0.7452, 0.3169, 0.569], ["O", 0.8966, 0.3464, 0.5274], ["Ba", 0.4205, 0.2385, 0.785], ["O", 0.3062, 0.684, 0.531], ["Ba", 0.7314, 0.9307, 0.7859], ["O", 0.7604, 0.9495, 0.856], ["Ba", 0.4646, 0.9948, 0.4588], ["Ba", 0.4144, 0.9081, 0.7753], ["O", 0.5477, 0.068, 0.7731], ["O", 0.7263, 0.5147, 0.9523], ["Ba", 0.5935, 0.8324, 0.8629], ["O", 0.3713, 0.8579, 0.98], ["O", 0.3779, 0.2113, 0.7287], ["O", 0.982, 0.4791, 0.4036], ["Ba", 0.9732, 0.9777, 0.7131], ["Ba", 0.0338, 0.4605, 0.5896], ["O", 0.7341, 0.7116, 0.4037], ["O", 0.4613, 0.9593, 0.4014], ["O", 0.6324, 0.578, 0.7071], ["O", 0.0715, 0.5848, 0.5436], ["O", 0.7305, 0.7628, 0.6521], ["Ba", 0.8152, 0.9477, 0.5198], ["O", 0.4378, 0.4506, 0.7682]]}, "definitions": "The barrier for holes is the channel's valence edge less the insulator's, and that for electrons is the insulator's conduction edge less the channel's. By our own rule, the glass's valence edge passes over one filled level for every 20 anions, which in oxides usually puts it 0.2 to 0.7 eV under the highest, and with nitrogen can put it further. Its conduction edge passes over up to as many empty levels that are spread over fewer than ten atoms.", "run_times": ["r²SCAN and HSE06 on the channel's crystal in our DFT code (8 atoms): 52 s on 16 vCPUs (AMD EPYC).", "melt, quench and vibrations of the glass with PET-MAD, 6 runs (88 atoms): 935 to 1,506 s each on 4 vCPUs (AMD EPYC).", "r²SCAN relaxation of the glass in our DFT code, 6 runs (88 atoms): 201 to 2,735 s each on 16 vCPUs (AMD EPYC, Intel Xeon).", "levels of the glass in our DFT code, once with HSE06 and twice with dielectric-dependent PBE0, 6 runs (88 atoms): 299 to 526 s each on 16 vCPUs (AMD EPYC, Intel Xeon).", "melt and quench of the insulator on the channel with PET-MAD, 10 runs (232 atoms): 557 to 1,295 s each on 16 vCPUs (AMD EPYC, Intel Xeon).", "r²SCAN relaxation of the stack in our DFT code, 10 runs (232 atoms): 447 to 1,431 s each on 16 vCPUs (AMD EPYC, Intel Xeon)."]}